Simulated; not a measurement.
{"formula": "MgNiP2O7", "space_group": "P-1", "property": "electric field gradients and quadrupole couplings", "method": {"name": "r²SCAN+U (U = 2.4 eV on Ni)", "program": "our DFT code", "known_error": "In our tests on 74 crystals, none a known magnet or with a U, 83 quadrupole couplings lay typically 10% from the measured ones, but small ones can be far off, and in four salts with nearly degenerate d orbitals Fe's Mössbauer splittings were mostly 1.6 to 3 times too large."}, "notes": ["The gradients are for atoms at rest. Vzz is the tensor's principal value of largest size. A coupling is the size of eQVzz/h, for the isotope's tabulated quadrupole moment Q (Stone, IAEA, INDC(NDS)-0833, 2021). A site's number counts its element's sites in the structure's order.", "The gradient at Ni is less sure than the known error says. In our repeats of gradients over 0.3 × 10²¹ V/m² that passed our other checks, our DFT code's and VASP's sizes differed by over a quarter at 17 of 48 sites of Ni and 12 of 44 of Ir, against 4% of all others.", "The gradients are those of the magnetic state, whose order, uneven filling of the orbitals or slight distortion can give a site a gradient or an asymmetry that the structure's symmetry forbids. Where it makes a site's atoms differ, the largest is given. An NQR line leaves out the hyperfine field of that order, which would split it.", "The remaining notes are on the crystal's structure and ground state.", "In our tests on oxides of divalent Mn or Ni, the gap in r²SCAN with a U was mostly too narrow, by up to 1.8 eV.", "r²SCAN+U can choose the wrong magnetic order, or give one to a crystal that really has none."], "caution": "Some of these results are doubtful; see the notes after them.", "values": {"sites": {"Mg": {"Vzz_1e21_V_per_m2": 1.76, "asymmetry": 0.94, "Vzz_axis": "towards a neighbouring O", "isotope": "25Mg", "quadrupole_coupling_size_MHz": 8.46, "highest_NQR_line_MHz": 2.26}, "Ni": {"Vzz_1e21_V_per_m2": 8.9, "asymmetry": 0.58, "isotope": "61Ni", "quadrupole_coupling_size_MHz": 34.9, "highest_NQR_line_MHz": 18.4}, "P1": {"Vzz_1e21_V_per_m2": 6.92, "asymmetry": 0.2}, "P2": {"Vzz_1e21_V_per_m2": 3.79, "asymmetry": 0.28}, "O1": {"Vzz_1e21_V_per_m2": 9.02, "asymmetry": 0.42, "isotope": "17O", "quadrupole_coupling_size_MHz": 5.58, "highest_NQR_line_MHz": 1.62}, "O2": {"Vzz_1e21_V_per_m2": 13.2, "asymmetry": 0.41, "isotope": "17O", "quadrupole_coupling_size_MHz": 8.18, "highest_NQR_line_MHz": 2.38}, "O3": {"Vzz_1e21_V_per_m2": 9.13, "asymmetry": 0.77, "isotope": "17O", "quadrupole_coupling_size_MHz": 5.65, "highest_NQR_line_MHz": 1.55}, "O4": {"Vzz_1e21_V_per_m2": 8.89, "asymmetry": 0.45, "isotope": "17O", "quadrupole_coupling_size_MHz": 5.5, "highest_NQR_line_MHz": 1.59}, "O5": {"Vzz_1e21_V_per_m2": 9.64, "asymmetry": 0.23, "isotope": "17O", "quadrupole_coupling_size_MHz": 5.96, "highest_NQR_line_MHz": 1.77}, "O6": {"Vzz_1e21_V_per_m2": 8.21, "asymmetry": 0.96, "isotope": "17O", "quadrupole_coupling_size_MHz": 5.08, "highest_NQR_line_MHz": 1.35}, "O7": {"Vzz_1e21_V_per_m2": 8.64, "asymmetry": 0.5, "isotope": "17O", "quadrupole_coupling_size_MHz": 5.35, "highest_NQR_line_MHz": 1.54}}}, "structure": {"cell": {"a": 6.217, "b": 6.414, "c": 6.775, "alpha": 80.74, "beta": 65.23, "gamma": 80.4}, "sites": [["Mg", "2i", 0.206, 0.1472, 0.365], ["Ni", "2i", 0.407, 0.3204, 0.6954], ["P", "2i", 0.141, 0.6265, 0.1996], ["P", "2i", 0.2642, 0.8324, 0.7483], ["O", "2i", 0.096, 0.9293, 0.6409], ["O", "2i", 0.0992, 0.7618, 0.9915], ["O", "2i", 0.1145, 0.3468, 0.6238], ["O", "2i", 0.2277, 0.4005, 0.1428], ["O", "2i", 0.308, 0.7422, 0.24], ["O", "2i", 0.4199, 0.6371, 0.6424], ["O", "2i", 0.4326, 0.9871, 0.7384]], "relaxed_in": "r²SCAN+U (U = 2.4 eV on Ni)", "starting_structure": "a calculated one from the Materials Project"}, "ground_state": {"method": "r²SCAN+U", "program": "our DFT code", "energy_above_hull_meV_per_atom": 34, "magnetic_order": "antiferromagnetic"}, "notes_on_the_results": {"notes": ["Where the asymmetry is near 1, Vzz's sign and axis say little.", "The remaining notes are on the crystal's structure and ground state.", "Another structure of this formula, one from the Materials Project in space group P-1 too but with its atoms arranged differently, lies 29 meV per atom below the crystal."]}, "run_times": {"this_property": ["Our DFT code, r²SCAN+U single point with electric field gradients (44 atoms, 90 k-points, spin-polarised): 70 s on 16 vCPUs (AMD EPYC)."]}}